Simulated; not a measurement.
{"formula": "K3PrHo2Te6", "space_group": "C2/m", "property": "relaxed structure and formation energy", "method": {"name": "r²SCAN+rVV10", "program": "our DFT code"}, "notes": ["A learned potential took the relaxation's first steps, and DFT finished it. No distortion of lower symmetry was looked for, except any that an order of spins or orbitals brings, so the crystal may be unstable against one.", "The values with spin–orbit coupling rest on a further run, with no atom moved. All the others leave it out. In our tests on six compounds, our DFT code and VASP differed by 0.01 eV per atom on average in the coupling's effect on the formation energy.", "The hull is built from a list of measured and predicted phases of these elements, in the same method. Most of those were relaxed by a learned potential and then loosely by DFT, which in a few left the potential's cell as it was.", "A label such as K1 counts that element's sites, in the structure's order.", "The formation energy is relative to bcc K, double hcp Pr, hcp Ho (taken without spin, though weak 5d moments would lower that metal by about 20 meV per atom in r²SCAN with 4f frozen) and trigonal Te.", "Our list of phases has no other structure of this formula, so none was compared.", "Pr and Ho are calculated as trivalent, with their 4f electrons held in the core, so those moments and levels are left out. Their PAW files are pslibrary's, regenerated with an added f projector that was set by agreement with VASP.", "Holding 4f in the core leaves false steps in formation energy from one lanthanide to the next. The energy above the hull mostly cancels these steps. A frozen 4f shell overstates the lanthanides' contraction. In our r²SCAN tests against measured cells, insulators' volumes were typically 2% too large with Pr or Nd and 1 to 2% too small with Dy to Tm, against 0.5% too large with Y, La or Lu.", "The gap in r²SCAN+rVV10 is typically 20 to 30% too narrow, by our tests.", "With spin–orbit coupling a gap in r²SCAN+rVV10 is usually too narrow, so it needn't be nearer the real one than the gap without.", "Its values with spin–orbit coupling are our DFT code's without it, plus the changes that VASP finds in r²SCAN, since our DFT code can't add it with our PAW files that hold 4f electrons in the core."], "values": {"formation_energy_eV_per_atom": -1.653, "energy_above_hull_meV_per_atom": 4, "band_gap_eV": 1.54, "gap_is_direct": false, "least_direct_gap_eV": 2.14, "density_g_per_cm3": 5.28, "volume_Å3_per_atom": 35.47, "magnetic_order_without_4f_moments": "none", "formation_energy_with_spin_orbit_eV_per_atom": -1.639, "band_gap_with_spin_orbit_eV": 1.24, "least_direct_gap_with_spin_orbit_eV": 2.01, "dimensions_of_bonding": 3, "is_polar": false, "nearest_neighbours_Å": {"Ho–Te": 3.08, "Pr–Te": 3.19, "K–Te": 3.43}, "neighbours": {"K1": "6 Te (2 at 3.43 and 4 at 3.51 Å) [KTe₆ octahedron, angles 79 to 101°]", "K2": "6 Te (2 at 3.45, 2 at 3.49 and 2 at 3.51 Å) [KTe₆ octahedron, angles 79 to 102°]", "Pr": "6 Te at 3.19 Å [PrTe₆ octahedron, angles 87 to 93°]", "Ho": "6 Te (2 at 3.08 and 4 at 3.09 Å) [HoTe₆ octahedron]", "Te1": "2 Ho at 3.09 Å, 1 Pr at 3.19 Å and 3 K (1 at 3.43 and 2 at 3.49 Å)", "Te2": "2 Ho at 3.08 and 3.09 Å, 1 Pr at 3.19 Å and 3 K (1 at 3.45 and 2 at 3.51 Å)"}, "lowest_mixture_of_other_formulas": [{"formula": "KHoTe2", "space_group": "R-3m", "share_of_atoms": 0.667, "formation_energy_eV_per_atom": -1.648, "structure_is_by_analogy": true}, {"formula": "KPrTe2", "space_group": "R-3m", "share_of_atoms": 0.333, "formation_energy_eV_per_atom": -1.675, "structure_is_from": "the Materials Project"}], "energy_above_that_mixture_meV_per_atom": 4}, "structure": {"cell": {"a": 7.787, "b": 13.49, "c": 8.511, "beta": 107.78}, "sites": [["K", "2a", 0, 0, 0], ["K", "4g", 0, 0.3368, 0], ["Pr", "2d", 0, 0.5, 0.5], ["Ho", "4h", 0, 0.1672, 0.5], ["Te", "4i", 0.2269, 0, 0.7125], ["Te", "8j", 0.2434, 0.3281, 0.7139]], "relaxed_in": "r²SCAN+rVV10", "before_relaxation": {"source": "a calculated one from the Alexandria database", "space_group": "C2/m", "cell": {"a": 7.858, "b": 13.613, "c": 8.659, "beta": 107.64}, "sites": [["K", "2a", 0, 0, 0], ["K", "4g", 0, 0.336, 0], ["Pr", "2d", 0, 0.5, 0.5], ["Ho", "4h", 0, 0.167, 0.5], ["Te", "4i", 0.2265, 0, 0.7098], ["Te", "8j", 0.242, 0.3284, 0.7105]]}}, "notes_on_the_results": {"notes": ["Through its 6 Te, Pr shares edges with 6 Ho. Through its 6 Te, Ho shares edges with 3 Pr and 3 Ho. That count leaves out K.", "No moments survive from a start with parallel spins.", "The band gap is indirect, from Γ to the zone-boundary point k = (0, 1, 0). The least direct gap lies at a point near k = (0, 0.84, 0). Here k is in the reciprocal axes of the conventional cell.", "In VASP's r²SCAN, the gap with spin–orbit coupling is 1.28 eV, against 1.58 eV without it. Its band edges weren't searched for again with spin–orbit coupling, so its gap with that may be too wide."], "on_the_method": {"known_error": "On compounds with a large volume per atom in our tests, it missed measured formation enthalpies by 0.06 eV per atom and volumes by 1.7% on average. Its competing phases and elements may have used any of our builds. Put on one zero, their energies agreed within 0.13 meV per atom in nine of ten, but about one magnetic run in fifty ended in another state."}}, "run_times": {"relaxation_and_ground_state": ["The learned potential PET-OMat, first guess at the structure, which DFT may not use (12 atoms): 9 s on 4 vCPUs (Intel Xeon).", "Our DFT code, r²SCAN+rVV10 single point (12 atoms, 3×3×3 k-mesh, spin-polarised): 40 s on 4 vCPUs (Intel Xeon).", "Our DFT code, r²SCAN+rVV10 relaxation, 2 runs (12 atoms): 10 s (3×3×3 k-mesh, 5 steps) and 12 s (100 k-points, 2 steps) on 16 vCPUs (Intel Xeon).", "Our DFT code, r²SCAN+rVV10 single point with band energies, 2 runs (12 atoms, 3×3×3 k-mesh): 15 s (bands at 52 k-points) and 24 s (bands at 81 k-points) on 16 vCPUs (Intel Xeon).", "Our DFT code, r²SCAN+rVV10 single point with band energies (12 atoms, 3×3×3 k-mesh, bands at 16 k-points): 31 s on 4 vCPUs (Intel Xeon)."]}}